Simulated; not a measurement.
{"series": "Responses to fields and strains: HfO2 with n Mg on cation sites and 2n Ta on cation sites, in a cell of 32 formula units, stress-free", "what_changes": "the number n", "about": "These values are gathered from the members' own records, and the series may have further members that aren't given here. A pair of members is compared in the methods that have both. The methods disagree on it if two put it in opposite orders, each by more than any stated margin, and it's otherwise too close to tell if one is within that margin. Signs are counted likewise. A percentage is null where the mean size is within the margin. Agreement between methods doesn't show that they're right.", "quantities": [{"quantity": "the polar phase's mean static permittivity", "methods_and_checks": ["DFT, for one domain at 0 K, from structures that the learned potential PET-MAD proposed. Each functional has its own relaxations. Against measurements, the static permittivity of stress-free cells in r²SCAN+rVV10 had errors of −31 to +145% (8 values) in HfO2 and its alloys and −11 to +27% (6 values) in ZrO2 and its alloys."], "members": [{"member": "n = 0 (Hf32O64)", "r²SCAN+rVV10": 20.9, "r²SCAN": 21.6, "PBEsol": 22.3, "LDA": 21.1, "HSE06": 20.8}, {"member": "n = 1 (Hf29Ta2MgO64)", "r²SCAN+rVV10": 21.4, "r²SCAN": 22.2, "PBEsol": 22.8, "LDA": 21.5, "HSE06": 21.4}, {"member": "n = 2 (Hf26Ta4Mg2O64)", "r²SCAN+rVV10": 22.1, "r²SCAN": 23.0, "PBEsol": 23.5, "LDA": 22.1, "HSE06": 22.3}], "agreement": {"margin": 0.2, "all methods": {"on_each_member's_sign": {"agree": 3, "disagree": 0}, "on_each_pair's_order": {"agree": 3, "disagree": 0}}, "r²SCAN against r²SCAN+rVV10": {"on_each_member's_sign": {"agree": 3, "disagree": 0}, "on_each_pair's_order": {"agree": 3, "disagree": 0}, "mean_difference": 0.8, "mean_absolute_difference_as_percent_of_the_mean_size": 3.7, "mean_absolute_difference_in_changes_between_members_as_percent_of_their_mean_size": 16.7}, "PBEsol against r²SCAN+rVV10": {"on_each_member's_sign": {"agree": 3, "disagree": 0}, "on_each_pair's_order": {"agree": 3, "disagree": 0}, "mean_difference": 1.4, "mean_absolute_difference_as_percent_of_the_mean_size": 6.5, "mean_absolute_difference_in_changes_between_members_as_percent_of_their_mean_size": 0.0}, "LDA against r²SCAN+rVV10": {"on_each_member's_sign": {"agree": 3, "disagree": 0}, "on_each_pair's_order": {"agree": 3, "disagree": 0}, "mean_difference": 0.1, "mean_absolute_difference_as_percent_of_the_mean_size": 0.5, "mean_absolute_difference_in_changes_between_members_as_percent_of_their_mean_size": 16.7}, "HSE06 against r²SCAN+rVV10": {"on_each_member's_sign": {"agree": 3, "disagree": 0}, "on_each_pair's_order": {"agree": 3, "disagree": 0}, "mean_difference": 0.0333, "mean_absolute_difference_as_percent_of_the_mean_size": 0.5, "mean_absolute_difference_in_changes_between_members_as_percent_of_their_mean_size": 25.0}}}, {"quantity": "the polar phase's e33, in C/m²", "methods_and_checks": ["DFT, for one domain at 0 K, from structures that the learned potential PET-MAD proposed. Each functional has its own relaxations. Signs are for an axis along the polarisation, as counted from the fluorite structure. This quantity wasn't checked against measurements in HfO2 or ZrO2."], "members": [{"member": "n = 0 (Hf32O64)", "r²SCAN+rVV10": -1.4, "r²SCAN": -1.27, "PBEsol": -1.34, "LDA": -1.47, "HSE06": -1.3}, {"member": "n = 1 (Hf29Ta2MgO64)", "r²SCAN+rVV10": -1.41, "r²SCAN": -1.31, "PBEsol": -1.34, "LDA": -1.47, "HSE06": -1.33}, {"member": "n = 2 (Hf26Ta4Mg2O64)", "r²SCAN+rVV10": -1.47, "r²SCAN": -1.42, "PBEsol": -1.39, "LDA": -1.51, "HSE06": -1.46}], "agreement": {"margin": 0.015, "all methods": {"on_each_member's_sign": {"agree": 3, "disagree": 0}, "on_each_pair's_order": {"agree": 2, "disagree": 0, "too_close_to_tell": 1}}, "r²SCAN against r²SCAN+rVV10": {"on_each_member's_sign": {"agree": 3, "disagree": 0}, "on_each_pair's_order": {"agree": 2, "disagree": 0, "too_close_to_tell": 1}, "mean_difference": 0.0933, "mean_absolute_difference_as_percent_of_the_mean_size": 6.5, "mean_absolute_difference_in_changes_between_members_as_percent_of_their_mean_size": 114.3}, "PBEsol against r²SCAN+rVV10": {"on_each_member's_sign": {"agree": 3, "disagree": 0}, "on_each_pair's_order": {"agree": 2, "disagree": 0, "too_close_to_tell": 1}, "mean_difference": 0.07, "mean_absolute_difference_as_percent_of_the_mean_size": 4.9, "mean_absolute_difference_in_changes_between_members_as_percent_of_their_mean_size": 28.6}, "LDA against r²SCAN+rVV10": {"on_each_member's_sign": {"agree": 3, "disagree": 0}, "on_each_pair's_order": {"agree": 2, "disagree": 0, "too_close_to_tell": 1}, "mean_difference": -0.0567, "mean_absolute_difference_as_percent_of_the_mean_size": 4.0, "mean_absolute_difference_in_changes_between_members_as_percent_of_their_mean_size": 42.9}, "HSE06 against r²SCAN+rVV10": {"on_each_member's_sign": {"agree": 3, "disagree": 0}, "on_each_pair's_order": {"agree": 2, "disagree": 0, "too_close_to_tell": 1}, "mean_difference": 0.0633, "mean_absolute_difference_as_percent_of_the_mean_size": 4.4, "mean_absolute_difference_in_changes_between_members_as_percent_of_their_mean_size": 128.6}}}, {"quantity": "the polar phase's d33 with its plane clamped, in pm/V", "methods_and_checks": ["DFT, for one domain at 0 K, from structures that the learned potential PET-MAD proposed. Each functional has its own relaxations. Signs are for an axis along the polarisation, as counted from the fluorite structure. This quantity wasn't checked against measurements in HfO2 or ZrO2."], "members": [{"member": "n = 0 (Hf32O64)", "r²SCAN+rVV10": -3.42, "r²SCAN": -3.1, "PBEsol": -3.42, "LDA": -3.64, "HSE06": -3.11}, {"member": "n = 1 (Hf29Ta2MgO64)", "r²SCAN+rVV10": -3.51, "r²SCAN": -3.24, "PBEsol": -3.51, "LDA": -3.71, "HSE06": -3.27}, {"member": "n = 2 (Hf26Ta4Mg2O64)", "r²SCAN+rVV10": -3.73, "r²SCAN": -3.61, "PBEsol": -3.71, "LDA": -3.86, "HSE06": -3.7}], "agreement": {"margin": 0.05, "all methods": {"on_each_member's_sign": {"agree": 3, "disagree": 0}, "on_each_pair's_order": {"agree": 3, "disagree": 0}}, "r²SCAN against r²SCAN+rVV10": {"on_each_member's_sign": {"agree": 3, "disagree": 0}, "on_each_pair's_order": {"agree": 3, "disagree": 0}, "mean_difference": 0.237, "mean_absolute_difference_as_percent_of_the_mean_size": 6.7, "mean_absolute_difference_in_changes_between_members_as_percent_of_their_mean_size": 64.5}, "PBEsol against r²SCAN+rVV10": {"on_each_member's_sign": {"agree": 3, "disagree": 0}, "on_each_pair's_order": {"agree": 3, "disagree": 0}, "mean_difference": 0.00667, "mean_absolute_difference_as_percent_of_the_mean_size": 0.2, "mean_absolute_difference_in_changes_between_members_as_percent_of_their_mean_size": 6.5}, "LDA against r²SCAN+rVV10": {"on_each_member's_sign": {"agree": 3, "disagree": 0}, "on_each_pair's_order": {"agree": 3, "disagree": 0}, "mean_difference": -0.183, "mean_absolute_difference_as_percent_of_the_mean_size": 5.2, "mean_absolute_difference_in_changes_between_members_as_percent_of_their_mean_size": 29.0}, "HSE06 against r²SCAN+rVV10": {"on_each_member's_sign": {"agree": 3, "disagree": 0}, "on_each_pair's_order": {"agree": 3, "disagree": 0}, "mean_difference": 0.193, "mean_absolute_difference_as_percent_of_the_mean_size": 5.4, "mean_absolute_difference_in_changes_between_members_as_percent_of_their_mean_size": 90.3}}}, {"quantity": "the tetragonal phase's mean static permittivity", "methods_and_checks": ["DFT, for one domain at 0 K, from structures that the learned potential PET-MAD proposed. Each functional has its own relaxations. Against measurements, the static permittivity of stress-free cells in r²SCAN+rVV10 had errors of −31 to +145% (8 values) in HfO2 and its alloys and −11 to +27% (6 values) in ZrO2 and its alloys."], "members": [{"member": "n = 0 (Hf32O64)", "r²SCAN+rVV10": 79.6, "r²SCAN": 122.1, "PBEsol": 85.4, "LDA": 56.2, "HSE06": 81.3}, {"member": "n = 1 (Hf29Ta2MgO64)", "note": "In r²SCAN+rVV10 and PBEsol the tetragonal cell has distorted with the cell's own period, and only 66 to 76% of the Hf and Zr that could have eight bonds keep them. That can halve its permittivity. The other methods are in a less distorted form. In r²SCAN+rVV10 the tetragonal cell would deform if it were wholly free, so its permittivity is only that of a held cell. The other methods weren't tested for that.", "LDA": 81.9}, {"member": "n = 2 (Hf26Ta4Mg2O64)", "note": "In every method the tetragonal cell has distorted with the cell's own period, and only 27 to 62% of the Hf and Zr that could have eight bonds keep them. That can halve its permittivity.", "r²SCAN+rVV10": 46.1, "r²SCAN": 42.9, "PBEsol": 47.4, "LDA": 40.3, "HSE06": 27.4}]}, {"quantity": "the monoclinic phase's mean static permittivity", "methods_and_checks": ["DFT, for one domain at 0 K, from structures that the learned potential PET-MAD proposed. Each functional has its own relaxations. Against measurements, the static permittivity of stress-free cells in r²SCAN+rVV10 had errors of −31 to +145% (8 values) in HfO2 and its alloys and −11 to +27% (6 values) in ZrO2 and its alloys."], "members": [{"member": "n = 0 (Hf32O64)", "r²SCAN+rVV10": 17.3, "r²SCAN": 17.6, "PBEsol": 18.2, "LDA": 17.5, "HSE06": 17.0}, {"member": "n = 1 (Hf29Ta2MgO64)", "r²SCAN+rVV10": 17.8, "r²SCAN": 18.2, "PBEsol": 18.8, "LDA": 17.9, "HSE06": 17.5}, {"member": "n = 2 (Hf26Ta4Mg2O64)", "r²SCAN+rVV10": 18.1, "r²SCAN": 18.5, "PBEsol": 19.0, "LDA": 18.2, "HSE06": 17.9}], "agreement": {"margin": 0.2, "all methods": {"on_each_member's_sign": {"agree": 3, "disagree": 0}, "on_each_pair's_order": {"agree": 2, "disagree": 0, "too_close_to_tell": 1}}, "r²SCAN against r²SCAN+rVV10": {"on_each_member's_sign": {"agree": 3, "disagree": 0}, "on_each_pair's_order": {"agree": 3, "disagree": 0}, "mean_difference": 0.367, "mean_absolute_difference_as_percent_of_the_mean_size": 2.1, "mean_absolute_difference_in_changes_between_members_as_percent_of_their_mean_size": 12.5}, "PBEsol against r²SCAN+rVV10": {"on_each_member's_sign": {"agree": 3, "disagree": 0}, "on_each_pair's_order": {"agree": 2, "disagree": 0, "too_close_to_tell": 1}, "mean_difference": 0.933, "mean_absolute_difference_as_percent_of_the_mean_size": 5.3, "mean_absolute_difference_in_changes_between_members_as_percent_of_their_mean_size": 12.5}, "LDA against r²SCAN+rVV10": {"on_each_member's_sign": {"agree": 3, "disagree": 0}, "on_each_pair's_order": {"agree": 3, "disagree": 0}, "mean_difference": 0.133, "mean_absolute_difference_as_percent_of_the_mean_size": 0.8, "mean_absolute_difference_in_changes_between_members_as_percent_of_their_mean_size": 12.5}, "HSE06 against r²SCAN+rVV10": {"on_each_member's_sign": {"agree": 3, "disagree": 0}, "on_each_pair's_order": {"agree": 3, "disagree": 0}, "mean_difference": -0.267, "mean_absolute_difference_as_percent_of_the_mean_size": 1.5, "mean_absolute_difference_in_changes_between_members_as_percent_of_their_mean_size": 12.5}}}]}